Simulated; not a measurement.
{"formula": "YCu3Te3", "space_group": "R-3", "property": "elastic stiffness", "method": {"name": "r²SCAN, from the stresses under strains of about 1% with the atoms relaxed, at 0 K", "program": "dft", "known_error": "In our tests of r²SCAN on semiconductors and insulators without moments, the bulk modulus was typically 6% from the measured one (167 crystals), and the shear modulus 4%, mostly too high (57)."}, "notes": ["The constants are the independent ones, in Voigt's notation, with x along a and y in the plane of a and b.", "The first three moduli are a polycrystal's, as Hill's means of Reuss's and Voigt's bounds, and they give the sound speeds and the Debye temperature. The hydrostatic bulk modulus is a single crystal's, in the limit of zero pressure. The minimum conductivity is Cahill's estimate of what vibrations alone would carry in the same solid fully disordered, at high temperature, and isn't the crystal's.", "An elastically stable crystal can still have unstable vibrations.", "The values leave out spin–orbit coupling.", "The remaining notes are on the crystal's structure and ground state.", "r²SCAN puts Cu's and Ag's filled d levels too high, so such a compound's gap is typically 0.6 to 1.1 eV too narrow, and can close.", "With spin–orbit coupling a gap in r²SCAN is usually too narrow, so it needn't be nearer the real one than the gap without."], "caution": "Some of these results are doubtful; see the notes after them.", "values": {"bulk_modulus_GPa": 51.7, "shear_modulus_GPa": 15.3, "young_modulus_GPa": 41.9, "poisson_ratio": 0.37, "elastically_stable": true, "elastic_constants_GPa": {"C11": 95.7, "C12": 33.1, "C13": 29.4, "C33": 90.6, "C44": 5.1, "C14": 1.0, "C15": -2.8}, "density_g_per_cm3": 6.58, "hydrostatic_bulk_modulus_GPa": 51.7, "bulk_modulus_bounds_GPa": [51.7, 51.7], "shear_modulus_bounds_GPa": [9.7, 21.0], "universal_anisotropy_index": 5.8, "bulk_over_shear_modulus": 3.37, "young_moduli_along_x_y_z_GPa": [76.8, 76.8, 77.2], "linear_compressibilities_along_x_y_z_per_TPa": [6.16, 6.16, 7.04], "longitudinal_sound_speed_km_per_s": 3.31, "transverse_sound_speed_km_per_s": 1.53, "mean_sound_speed_km_per_s": 1.72, "debye_temperature_K": 178, "minimum_lattice_thermal_conductivity_W_per_m_K": 0.43}, "measured": ["Measured on Cu3YTe3 (trigonal, P-3): density 6.4 g/cm³ (directly measured, not X-ray).", "Measured on Cu3YTe3 (trigonal, P-3): density 6.3 g/cm³ (X-ray)."], "structure": {"cell": {"a": 7.406, "c": 21.116}, "sites": [["Y", "6c", 0, 0, 0.163], ["Cu", "18f", 0.0216, 0.3706, 0.6271], ["Te", "18f", 0.0069, 0.3207, 0.4173]], "relaxed_in": "r²SCAN", "starting_structure": "a calculated one from the Materials Project"}, "ground_state": {"method": "r²SCAN", "program": "dft", "energy_above_hull_meV_per_atom": 45, "magnetic_order": "none"}, "notes_on_the_results": {"notes": ["The crystal is so anisotropic that its polycrystal's shear modulus, and what follows from that, is only a rough guide.", "The remaining notes are on the crystal's structure and ground state.", "Another structure of this formula, one built by analogy with a form of ErCu₃Te₃, in space group Pnnm, lies 30 meV per atom below the crystal."]}, "run_times": {"this_property": ["r²SCAN relaxation in a fixed cell for the elastic constants, 4 runs (14 atoms, 196 k-points): from 34 s (4 steps) to 95 s (5 steps) on 16 vCPUs (AMD EPYC), summing to 4.2 min.", "r²SCAN relaxation in a fixed cell for the elastic constants (14 atoms, 196 k-points, 5 steps): 7 s on one H100 GPU.", "r²SCAN single point for the elastic constants (14 atoms, 196 k-points): 24 s on 4 vCPUs (Intel Xeon 6975P-C).", "Together these used 68 vCPU-minutes and 7 s of an H100."]}}